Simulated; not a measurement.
{"formula": "Ag1.125Cu1.875PS4", "space_group": "Pmn2_1", "property": "random alloy", "of": {"alloy": "(Ag1-xCux)3PS4", "x": 0.625}, "method": {"name": "r²SCAN on a special quasirandom cell of 128 atoms, at 0 K and without the entropy of mixing; the gap is HSE06's without spin–orbit coupling, self-consistent on one k-point, plus what a dense mesh adds in the end members, and with degenerate band edges averaged", "program": "The DFT code, and icet 4.0 for the arrangement", "known_error": "In our tests on 80 compounds of Cu or Ag, HSE06 missed the measured gap by 0.35 eV on average, and was usually too narrow; in 15 alloys, mostly of tetrahedral semiconductors, its bowing was 0.2 eV off on average."}, "notes": ["A point with no name holds a band edge of an end member, and in the alloy may lie on a valley's slope.", "The distances are means over each shared site's 4 nearest atoms.", "Ag is spread evenly over 2 kinds of site, though real atoms may prefer one.", "The formation energy is relative to fcc Cu, fcc Ag, black P (measured enthalpies usually start from red P or else from white P, which lies higher) and orthorhombic S₈.", "Coordinates of k are in the reciprocal axes of the conventional cell."], "values": {"band_gap_eV": 2.3, "band_gap_with_spin_orbit_eV": 2.3, "gap_type": "indirect", "valence_top_at": "zone-boundary point k = (0, 0.5, 0)", "conduction_bottom_at": "Γ", "least_direct_gap_eV": 2.38, "gaps_to_the_conduction_edge_at_other_points_eV": {"near k = (0, 0, 0.4)": 2.51}, "bowing_at_this_x_eV": 0.4, "end_members_gaps_in_this_structure_eV": {"Ag3PS4": 2.24, "Cu3PS4": 2.25}, "mixing_energy_meV_per_atom": 20.2, "interaction_parameter_eV_per_shared_site": 0.23, "formation_energy_eV_per_atom": -0.312, "density_g_per_cm3": 4.45, "volume_Å3_per_atom": 18.66, "volume_above_vegards_law_percent": -0.2, "mean_nearest_neighbour_distances_Å": {"Ag–S": 2.52, "Cu–S": 2.31}}, "structure": {"cell": {"a": 7.414, "b": 6.475, "c": 6.22}, "sites": [[{"Ag": 0.375, "Cu": 0.625}, "2a", 0, 0.1503, 0], [{"Ag": 0.375, "Cu": 0.625}, "4b", 0.2441, 0.32, 0.4845], ["P", "2a", 0, 0.8217, 0.4979], ["S", "2a", 0, 0.1201, 0.6176], ["S", "2a", 0, 0.8174, 0.1656], ["S", "4b", 0.2295, 0.6688, 0.608]], "relaxed_in": "r²SCAN", "starting_structure": "one between the relaxed Ag3PS4 and Cu3PS4, both begun in the structure of Ag3PS4, which is a measured one from the Crystallography Open Database"}, "ground_state": {"method": "r²SCAN", "program": "dft", "energy_above_hull_meV_per_atom": 22}, "notes_on_the_results": {"notes": ["The bowing is of the gap from zone-boundary point k = (0, 0.5, 0) to Γ, which is 2.44 eV in Ag3PS4 and 2.37 in Cu3PS4.", "The structure is the supercell's average, in Ag3PS4's symmetry, and the atoms lie up to 0.33 Å from its sites. A learned potential took the relaxation's first steps, and DFT finished it."]}, "run_times": {"this_property": ["r²SCAN single point, 3 runs (16 atoms): from 16 s (36 k-points, spin-polarised) to 82 s (120 k-points) on 4 vCPUs, summing to 1.9 min.", "r²SCAN relaxation, 2 runs (16 atoms): 61 s (3×3×3 k-mesh, 6 steps) and 1.9 min (36 k-points, 9 steps) on 4 vCPUs (Intel Xeon).", "r²SCAN single point with band energies (16 atoms, 36 k-points, bands at 55 k-points): 20 s on 16 vCPUs (AMD EPYC).", "r²SCAN single point with band energies (16 atoms, 36 k-points, bands at 4 k-points): 23 s on 4 vCPUs (Intel Xeon).", "The learned potential PET-MAD, first guess at the structure, which DFT may not use (16 atoms): 13 s on 4 vCPUs (Intel Xeon).", "r²SCAN single point, 5 runs (16 atoms): from 23 s (36 k-points, spin-polarised) to 33 s (64 k-points) on 4 vCPUs (AMD EPYC), summing to 2.2 min.", "r²SCAN relaxation, 2 runs (16 atoms): 20 s (36 k-points, 4 steps) and 23 s (24 k-points, 6 steps) on 4 vCPUs (AMD EPYC).", "r²SCAN relaxation (128 atoms, 2×2×2 k-mesh, 6 steps): 3.8 min on 16 vCPUs (Intel Xeon).", "r²SCAN single point with band energies, 2 runs: 14 s (16 atoms, 36 k-points, bands at 73 k-points) and 39 s (128 atoms, 1 k-point, bands at 3 k-points) on 16 vCPUs (AMD EPYC).", "r²SCAN single point with band energies, 3 runs (16 atoms): from 10 s (8 k-points, bands at 3 k-points) to 21 s (36 k-points, bands at 27 k-points) on 4 vCPUs (AMD EPYC), summing to 43 s.", "The learned potential PET-MAD, relaxations of the shaken end members, with the choice of their supercell (128 atoms): 1.9 min on 4 vCPUs (AMD EPYC).", "HSE06 single point with band energies, 4 runs (16 atoms, bands at 3 k-points): from 29 s to 36 s (both of those: 8 k-points) on 16 vCPUs (AMD EPYC), summing to 2.2 min.", "icet and the learned potential PET-MAD, search for a special quasirandom structure, and its relaxation to start DFT from (128 atoms): 88 s on 4 vCPUs (Intel Xeon).", "r²SCAN+SOC single point with band energies, 2 runs (16 atoms, 8 k-points, bands at 3 k-points): 34 to 36 s each on 4 vCPUs (AMD EPYC).", "HSE06 single point with unfolded bands (128 atoms, 1 k-point, bands at 3 k-points): 44 min on 32 vCPUs (AMD EPYC).", "Together these used 26 vCPU-hours.", "Its runs, timed or not, include those on its pure end members."]}}